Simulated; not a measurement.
{"property": "how strain changes a hop's barrier", "host": "zinc-blende BN", "formula": "BN", "defect": "Sn on a site of B paired with a vacancy of B", "symbol": "Sn_B–v_B", "method": "Plane-wave PAW DFT, in a supercell of 256 sites with one k-point away from Γ, Gaussian smearing of 0.01 eV and no symmetry, at 0 K and without vibrations, dispersion or spin–orbit coupling. The starts are the lowest form and the highest saddle of the lowest path for long-range travel that a search with elastic bands had found in r²SCAN, without strain and with an older build. That path keeps the vacancy within 3.7 Å of the guest. r²SCAN relaxed the atoms to 0.005 eV/Å without strain, and to 0.01 at each strain of the series. The saddle, to twice those forces, came from a minimum-mode search that tested its curvature and order once but not its ends, and was mostly followed by relaxations across that mode and our own Newton steps along it. HSE06 and PBEsol each moved the atoms again, without strain. Each method has its own lattice and elastic constants, and its cutoff's middle is 570 eV in r²SCAN, 510 eV in HSE06 and 510 eV in PBEsol. Each relaxed cell was searched for lower electronic states. A strained one starts from the unstrained structure and magnetic order, so another form may come lower under strain. Dipoles come from the stress less the perfect supercell's, averaged over the defect's own symmetry. Charged formation energies have Kumagai and Oba's correction, with r²SCAN's static permittivity and its slope in the strain. Their dipoles take the band edge's own slope, in place of the program's estimated offset. A barrier is a plain difference of energies.", "known_error": "This kind missed its check against measurements. The main methods missed five measured migration volumes, all small, by 93% of their mean size on average. Only one was in a host with a gap, germanium, where r²SCAN has the right sign but over twice the size. No saddle's anisotropy was checked. A migration volume can depend on the supercell's size, mostly in oxides and Ge. In r²SCAN a larger supercell changed 13 of 77 migration volumes by over 10% and 0.5 Å³, with a median of 19% among those. Ten of them were among the 32 in oxides, and two among the five in Ge.", "definitions": "Strain and stress are positive in tension. The conventional cell's a lies along x and its b in the plane of x and y, and tensors are listed as xx, yy, zz, yz, xz and xy. The elastic dipole is minus the formation energy's slope in the strain, with the atoms' chemical potentials fixed. The relaxation volume is that energy's slope in the pressure, where 1 Å³ is 6.24 meV/GPa. It's the crystal's change of volume at a fixed number of sites. An atom's listed neighbours are only its nearest, and may leave out bonds that are over about a tenth longer. So these volumes and the series leave out the new site that a vacancy's atom may take elsewhere, which its formation volume and enthalpy would include. A charged defect's values depend on where its electrons go, and have the Fermi level tied to the valence band's top unless they name the conduction band. Where a strain splits either edge, dipoles and slopes take its mean. The barrier is the saddle's energy over the lowest form's, which needn't lie beside it, and leaves out the defect's formation. The migration dipole is the saddle's less the mean over the lowest form's orientations, and a positive migration volume means that pressure raises the barrier. Under biaxial strain the crystal is a film on the named plane with a free face, and under uniaxial stress a bar along the named direction with free sides, both by linear elasticity. Slopes are for the printed orientation under each equivalent plane or direction. The series takes at each sign the one that lowers the energy most, as if the defect could turn, and does so for the form and the saddle separately, so it gives the easiest copy of this hop, which needn't be enough for long-range travel. The barrier's slopes hold only while a strain splits the lowest form's orientations by less than kT.", "notes": ["This charge needn't be the stable one at a given Fermi level."], "host_crystal": {"space_group": "F-43m", "a_b_c_Å": {"r²SCAN": [3.61, 3.61, 3.61], "HSE06": [3.596, 3.596, 3.596], "PBEsol": [3.606, 3.606, 3.606]}, "volume_per_atom_Å3": {"r²SCAN": 5.88, "HSE06": 5.81, "PBEsol": 5.86}, "bulk_modulus_GPa": {"r²SCAN": 390, "HSE06": 404, "PBEsol": 386}, "elastic_constants_in_r²SCAN_GPa": {"C11": 823, "C12": 174, "C44": 467}, "band_gap_eV": {"r²SCAN": 5.0, "HSE06": 5.8, "PBEsol": 4.29}, "gap_under_pressure_meV_per_GPa": {"r²SCAN": 3.3, "HSE06": 3.3, "PBEsol": 2.7}}, "lowest_form": {"charge": -2, "net_spin_μB": 0, "structure_in_r²SCAN": {"point_group_within_0.04_Å": "mm2", "in_words": "One Sn lies between the sites, with 1 N at 1.78 Å, 4 N at 2.04 Å and 2 B at 2.22 Å. One N has 2 B at 1.39 Å and 1 Sn at 1.78 Å, and lies 0.57 Å from a site of N, which in the perfect crystal has 4 neighbours at a mean 1.56 Å. A site of B, which in the perfect crystal has 4 neighbours at a mean 1.56 Å, is empty, with 3 N at 1.66 to 1.79 Å and 1 N at 1.95 Å from its middle. A second has the same distances.", "nearest_atoms_Å": ["N 0.00 0.00 -1.18", "Sn 0.00 0.00 0.60", "B 0.92 -0.92 -1.70", "B -0.92 0.92 -1.70", "N 1.85 1.85 -0.69", "N -1.85 -1.85 -0.69", "N 1.90 -0.15 1.34", "N -0.15 1.90 1.34", "N 0.15 -1.90 1.34", "N -1.90 0.15 1.34", "B 1.04 -1.04 2.26", "B -1.04 1.04 2.26"]}, "Bader_charges_and_volumes_in_r²SCAN": "Sn +2.38 e and 8.9 Å³; N -2.11 e and 9.6 Å³; the perfect host's B +2.26 e and 1.5 Å³; the perfect host's N -2.26 e and 10.3 Å³", "elastic_dipole_eV": {"r²SCAN": [33.2, 33.2, 58.4, 0.0, 0.0, -14.2], "HSE06": [33.6, 33.6, 59.1, 0.0, 0.0, -14.4], "PBEsol": [31.7, 31.7, 56.1, 0.0, 0.0, -13.7]}, "relaxation_volume_Å3": {"r²SCAN": 17.1, "HSE06": 16.7, "PBEsol": 16.5}, "relaxation_volume_with_the_Fermi_level_at_the_conduction_band_Å3": {"r²SCAN": 16.0, "HSE06": 15.6, "PBEsol": 15.7}}, "saddle": {"charge": -2, "net_spin_μB": 0, "structure_in_r²SCAN": {"point_group_within_0.04_Å": "1", "in_words": "One Sn has 4 N at 1.84 to 1.98 Å, and lies 0.23 Å from a site of B, which in the perfect crystal has 4 neighbours at a mean 1.56 Å. One B lies between the sites, with 1 N at 1.39 Å. A site of B, which in the perfect crystal has 4 neighbours at a mean 1.56 Å, is empty, with 4 N at 1.64 to 1.70 Å from its middle. A site of B, which in the perfect crystal has 4 neighbours at a mean 1.56 Å, is empty, with 4 N at 1.60 to 1.71 Å from its middle. The host's other largest moves are N by 0.45 Å, N by 0.34 Å and N by 0.32 Å.", "nearest_atoms_Å": ["B -0.76 0.30 0.25", "Sn 1.96 -0.59 -0.11", "N -0.60 0.14 -1.12", "N 0.94 0.26 1.17", "N -2.35 0.25 0.89", "N -0.52 -1.67 0.92", "N -0.74 1.94 0.90", "N -2.48 -1.74 -1.06", "N 1.31 2.00 -1.08", "N 3.21 0.33 -1.18", "N 1.01 -1.84 -1.16", "N 3.12 -1.78 0.96"]}, "Bader_charges_and_volumes_in_r²SCAN": "Sn +2.23 e and 9.5 Å³; B +2.14 e and 2.0 Å³", "elastic_dipole_eV": {"r²SCAN": [37.5, 37.2, 59.8, 1.3, -5.8, 3.9], "HSE06": [37.4, 37.3, 60.2, 1.6, -6.0, 3.9], "PBEsol": [35.4, 35.2, 56.8, 1.8, -6.1, 3.7]}, "relaxation_volume_Å3": {"r²SCAN": 18.4, "HSE06": 17.8, "PBEsol": 17.6}, "relaxation_volume_with_the_Fermi_level_at_the_conduction_band_Å3": {"r²SCAN": 17.3, "HSE06": 16.8, "PBEsol": 16.7}}, "hop": {"largest_moves_between_its_ends": "B by (-1.7, -1.9, 0.0) Å and Sn by (-0.8, 0.9, -0.3) Å", "barrier_eV": {"r²SCAN": 4.16, "HSE06": 4.21, "PBEsol": 3.82}, "migration_dipole_eV": {"r²SCAN": [-4.1, -4.4, 18.3, 1.3, -5.8, 3.9], "HSE06": [-4.6, -4.7, 18.2, 1.6, -6.0, 3.9], "PBEsol": [-4.5, -4.7, 17.0, 1.8, -6.1, 3.7]}, "migration_volume_Å3": {"r²SCAN": 1.3, "HSE06": 1.2, "PBEsol": 1.1}, "slopes_of_the_barrier": {"meV_per_%_of_biaxial_strain": {"(0 0 1)": {"r²SCAN": 162, "HSE06": 174, "PBEsol": 170}, "(0 1 0)": {"r²SCAN": -160, "HSE06": -156, "PBEsol": -146}, "(1 0 0)": {"r²SCAN": -156, "HSE06": -155, "PBEsol": -144}}, "meV_per_%_of_strain_under_uniaxial_stress": {"[1 1 0]": {"r²SCAN": 43, "HSE06": 49, "PBEsol": 49}, "[1 -1 0]": {"r²SCAN": 120, "HSE06": 127, "PBEsol": 123}, "[1 0 -1]": {"r²SCAN": -138, "HSE06": -139, "PBEsol": -134}, "[0 1 1]": {"r²SCAN": -91, "HSE06": -94, "PBEsol": -90}, "[0 1 -1]": {"r²SCAN": -66, "HSE06": -62, "PBEsol": -55}, "[1 0 1]": {"r²SCAN": -23, "HSE06": -19, "PBEsol": -13}}}, "classical_rates_with_an_assumed_prefactor_of_1e13_per_s": {"at_400_°C": {"log10_of_hops_per_s": {"r²SCAN": -18.1, "HSE06": -18.5, "PBEsol": -15.6}, "factor_at_1_GPa_of_pressure": {"r²SCAN": 0.87, "HSE06": 0.88, "PBEsol": 0.89}, "range_of_the_methods_in_decades": 2.9}}}, "agreement_of_the_methods": "Each of the defect's volumes and slopes has 3 methods. Of the 14 that aren't close to zero, they agree on every sign, and their range is a median 6% of the largest size.", "series_in_r²SCAN": {"hydrostatic_pressure": {"volume_change_%": [-1.5, 0.0, 1.5], "pressure_GPa": [6.04, 0.0, -5.69], "lowest_form": {"mean_distance_from_Sn_to_its_1_nearest_N_Å": [1.774, 1.781, 1.789], "mean_distance_from_an_empty_site_of_B_to_its_neighbours_less_any_that_has_left_its_site_Å": [1.787, 1.798, 1.809]}, "saddle": {"mean_distance_from_Sn_to_its_4_nearest_N_Å": [1.893, 1.9, 1.906], "mean_distance_from_an_empty_site_of_B_to_its_neighbours_less_any_that_has_left_its_site_Å": [1.651, 1.663, 1.676]}, "barrier_eV": [4.204, 4.156, 4.105]}, "biaxial_strain_on_(0 0 1)_unless_another_is_named": {"strain_%": [-2.0, -1.0, 0.0, 1.0, 2.0], "stress_GPa": [-19.91, -9.59, 0.0, 8.9, 17.17], "volume_change_per_unit_strain": 1.58, "lowest_form": {"plane": ["(0 0 1)", "(0 0 1)", null, "(0 1 0)", "(0 1 0)"], "mean_distance_from_Sn_to_its_1_nearest_N_Å": [1.77, 1.775, 1.781, 1.79, 1.798], "mean_distance_from_an_empty_site_of_B_to_its_neighbours_less_any_that_has_left_its_site_Å": [1.777, 1.787, 1.798, 1.81, 1.823]}, "saddle": {"plane": ["(0 0 1)", "(0 0 1)", null, "(0 1 0)", "(0 1 0)"], "mean_distance_from_Sn_to_its_4_nearest_N_Å": [1.888, 1.893, 1.9, 1.907, 1.915], "mean_distance_from_an_empty_site_of_B_to_its_neighbours_less_any_that_has_left_its_site_Å": [1.64, 1.651, 1.663, 1.678, 1.693]}, "barrier_eV": [4.3, 4.23, 4.156, 4.098, 4.007]}, "uniaxial_stress_along_[1 1 0]_unless_another_is_named": {"strain_%": [-1.0, 0.0, 1.0], "stress_GPa": [-9.6, 0.0, 8.99], "volume_change_per_unit_strain": 0.79, "lowest_form": {"direction": ["[1 1 0]", null, "[1 0 -1]"], "mean_distance_from_Sn_to_its_1_nearest_N_Å": [1.78, 1.781, 1.786], "mean_distance_from_an_empty_site_of_B_to_its_neighbours_less_any_that_has_left_its_site_Å": [1.793, 1.798, 1.804]}, "saddle": {"direction": ["[1 -1 0]", null, "[1 0 -1]"], "mean_distance_from_Sn_to_its_4_nearest_N_Å": [1.898, 1.9, 1.906], "mean_distance_from_an_empty_site_of_B_to_its_neighbours_less_any_that_has_left_its_site_Å": [1.658, 1.663, 1.671]}, "barrier_eV": [4.295, 4.156, 4.083]}}, "run_times": ["r²SCAN relaxation and search for lower states of the perfect supercell, in the DFT code (256 atoms): 100 s on 8 vCPUs (AMD EPYC).", "r²SCAN relaxation and search for lower states, in the DFT code (255 atoms): 269 s on 8 vCPUs (AMD EPYC 9755).", "r²SCAN relaxations and searches for lower states under strain of the perfect supercell, in the DFT code, 6 runs (256 atoms): 153 to 380 s each on 8 vCPUs (AMD EPYC).", "r²SCAN relaxations and searches for lower states under strain, in the DFT code (255 atoms): 1,406 s on 8 vCPUs (Intel Xeon).", "r²SCAN saddle search and search for lower states, in the DFT code (255 atoms): 692 s on 8 vCPUs (AMD EPYC 9755).", "r²SCAN saddle searches and searches for lower states under strain, in the DFT code (255 atoms): 2,251 s on 8 vCPUs (AMD EPYC 9755).", "HSE06 relaxation and search for lower states of the perfect supercell, in the DFT code (256 atoms): 29 s on one H200.", "HSE06 relaxation and search for lower states, in the DFT code (255 atoms): 33 s on one H100.", "HSE06 saddle search and search for lower states, in the DFT code (255 atoms): 30 s on one H100.", "PBEsol relaxation and search for lower states of the perfect supercell, in the DFT code (256 atoms): 63 s on 8 vCPUs (AMD EPYC).", "PBEsol relaxation and search for lower states, in the DFT code (255 atoms): 349 s on 8 vCPUs (Intel Xeon).", "PBEsol saddle search and search for lower states, in the DFT code (255 atoms): 125 s on 8 vCPUs (AMD EPYC 9755)."]}